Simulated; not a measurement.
{"formula": "C11H18O3", "space_group": "P2_1", "property": "refractive index and optical absorption", "method": {"name": "r²SCAN+rVV10 by independent particles, moved to HSE06's gap, without excitons, local fields, phonons or spin–orbit coupling", "program": "dft", "known_error": "In our tests on three crystals of molecules or rare-gas atoms the refractive index was 6 to 9% too high, partly because their relaxed cells are denser than the measured ones."}, "notes": ["Local fields, which are strong in a molecule or a molecular ion, would lower the index most along its bonds, and can halve the birefringence, though they hardly changed a carbonate's.", "The onsets rest on HSE06's gap, which is too narrow in such crystals, and leave out excitons, which lower a real edge and so take back much of that error, or reverse it. In our two tests, that gap lay 0.3 and 0.4 eV above the measured edge of absorption.", "Coordinates of k are in the reciprocal axes of the conventional cell.", "The remaining notes are on the crystal's structure and ground state.", "In a crystal of molecules, the gap in r²SCAN+rVV10 was typically 35 to 45% narrower than by G₀W₀ in our tests."], "structure": {"cell": {"a": 7.527, "b": 6.415, "c": 10.759, "beta": 93.26}, "sites": [["C", "2a", 0.0131, 0.0153, 0.367], ["C", "2a", 0.1837, 0.1998, 0.13], ["C", "2a", 0.2065, 1, 0.3332], ["C", "2a", 0.2342, 0.2484, 0.9137], ["C", "2a", 0.2385, 0.3983, 0.3278], ["C", "2a", 0.2401, 0.0222, 0.9499], ["C", "2a", 0.2588, 0.3578, 0.0404], ["C", "2a", 0.2698, 0.1928, 0.2609], ["C", "2a", 0.2938, 0.9327, 0.5603], ["C", "2a", 0.334, 0.9562, 0.4424], ["C", "2a", 0.3656, 0.3087, 0.8181], ["H", "2a", -0.0043, 0.1282, 0.4411], ["H", "2a", 0.035, 0.3649, 0.6012], ["H", "2a", 0.0734, 0.5635, 0.7127], ["H", "2a", 0.0396, 0.2221, 0.1311], ["H", "2a", 0.0976, 0.4406, 0.3217], ["H", "2a", 0.0963, 0.2765, 0.8782], ["H", "2a", 0.1588, 0.9461, 0.5892], ["H", "2a", 0.2187, 0.65, -0.0059], ["H", "2a", 0.2179, 0.8674, 0.2697], ["H", "2a", 0.2823, 0.3867, 0.426], ["H", "2a", 0.311, 0.5257, 0.2866], ["H", "2a", 0.3383, 0.2261, 0.7306], ["H", "2a", 0.3564, 0.4758, 0.7996], ["H", "2a", 0.4021, 0.3782, 0.0642], ["H", "2a", 0.3948, 0.8971, 0.6328], ["H", "2a", 0.4133, 0.1741, 0.2512], ["H", "2a", 0.4726, 0.9403, 0.4195], ["H", "2a", 0.502, 0.274, 0.8522], ["O", "2a", 0.1674, 0.5478, 0.049], ["O", "2a", 0.2131, 0.9994, 0.0706], ["O", "2a", 0.2672, 0.8704, 0.8858]], "relaxed_in": "r²SCAN+rVV10", "starting_structure": "a measured one from the Crystallography Open Database"}, "values": {"refractive_index_at_long_wavelengths": 1.6, "electronic_permittivity": 2.56, "refractive_index_at_589_nm": 1.61, "refractive_index_at_589_nm_by_polarisation": {"at 15° from a": 1.56, "along b": 1.6, "at 12° from c": 1.68}, "birefringence_at_long_wavelengths": 0.111, "birefringence_at_589_nm": 0.122, "abbe_number": 56, "onset_of_direct_absorption_at_1_per_μm_eV": 6.11, "onset_above_band_gap_eV": 0.44, "onset_of_direct_absorption_at_10_per_μm_eV": 6.67, "direct_absorption_at_589_nm_per_μm": 0, "efficiency_of_an_ideal_solar_cell_0.5_μm_thick_by_direct_absorption_percent": 0.0}, "ground_state": {"method": "r²SCAN+rVV10", "program": "dft", "energy_above_hull_meV_per_atom": 136, "magnetic_order": "none"}, "notes_on_the_results": {"notes": ["Every transition is moved up by 1.01 eV, which makes the least direct gap 5.78 eV, as in HSE06. The band gap in HSE06 is 5.67 eV, and without phonons nothing is absorbed between the two.", "The transition across r²SCAN+rVV10's least direct gap, at the zone-boundary point k = (0.5, 0, −0.5), is forbidden or nearly so: its Kane energy 2|p|²/m is under 0.01 eV. The first transition at that point whose mean Kane energy is 1 eV or more lies 0.92 eV higher.", "Direct absorption that is under 1 per μm, but can still matter in a thick piece, begins at the least direct gap of 5.78 eV.", "Some polarisation reaches 1 per μm at 6.06 eV, and at 7.08 eV all of them do, a spread of 1.01 eV. The first polarisation lies nearly perpendicular to the ab plane and the last at 15° from a, 68° apart. In between, the strongest absorption falls back to 1.0 per μm, at 6.38 eV.", "Up to 13 eV, the mean ε₂, smoothed by 0.1 eV, has peaks of 3.4 at 6.8 eV, 0.81 at 7.4 eV and 3.1 at 12.6 eV.", "The remaining notes are on the crystal's structure and ground state.", "Its volume ends 6% smaller than in the measured structure from which it began. The calculation leaves out thermal and zero-point expansion."]}, "run_times": {"this_property": ["HSE06 single point with band energies (64 atoms, 12 k-points, bands at 6 k-points): 41 s on 16 vCPUs (Intel Xeon).", "r²SCAN+rVV10 single point with independent-particle optics (64 atoms, 36 k-points, 18-point k-mesh for the optics, 218 bands, k·p interpolation between the k-points): 58 s on 16 vCPUs (Intel Xeon).", "r²SCAN+rVV10 single point with independent-particle optics (64 atoms, 36 k-points, 1 k-point for the optics, 97 empty bands): 33 s on 16 vCPUs (Intel Xeon).", "Together these used 35 vCPU-minutes."]}}